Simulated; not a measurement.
{"step": "Al(N(CH3)2)Br* → Al(N(CH3)2)* + Br*", "face": "Al₃Sc(111)", "about": "Part of a network of reactions for the thermal atomic layer deposition of Al3Sc on itself. The slab was cut from the crystal at rev-vdW-DF2's lattice (a = 4.094 Å), and is 7.3 Å thick, with its lowest 50% of atoms held and Al and Sc outermost. In rev-vdW-DF2 it had the lowest surface energy of 9 endings of 5 low-index faces that aren't polar, each in its smallest cell, at chemical potentials midway between those of the film's equilibria with its two neighbouring solids. In rev-vdW-DF2's tests of this slab with Cl, CO and an adatom, a finer k-mesh than the energies' moved an energy of adsorption by up to 0.03 eV (2.3%), a wider cell (where the site was the same) by 0.04 eV (2.8%), and more held layers by 0.11 eV (7.6%), where the percentages are of those energies' mean size.", "method": "Plane-wave PAW DFT in our DFT code. rev-vdW-DF2 made the structures and vibrations, from starts that learned potentials proposed, and r²SCAN+rVV10, optB88-vdW and RPBE are single points on those structures. optB88-vdW is close kin to rev-vdW-DF2, so their agreement shows little, and RPBE has no dispersion, so it binds large fragments too weakly. A star marks what is adsorbed. Each fragment is alone in its cell on a clean face, where a film that grows is crowded and rough. Energies are electronic, with no zero-point energy unless they say so. The slab is Al48Sc16, with its lowest 32 atoms held, in a cell of 1.16 nm² by 25 Å, with a dipole correction. Its k-mesh is 2×2 shifted for structures and 3×3 shifted for energies, which are extrapolated from a Gaussian smearing of 0.2 eV. Each energy had a search for lower electronic states. rev-vdW-DF2's also tested for a magnet, and the other methods have spin only where it found one. Wavenumbers are with the slab held still, so by the reduced mass the stretch of a bond to one of its atoms is too low, by up to about half where that atom is much the lighter. Reactants and products are each at their lowest found, and apart, from runs that aren't among those timed here. Atoms count as bonded within 1.22 times the sum of their covalent radii plus 0.1 Å, and hollows of different stacking aren't told apart.", "search": "The learned potential PET-MAD began 18 scans and 40 guesses with the bonds half made, and refined the lowest, which it also tried at 24 other places. Another learned potential climbed from 32 copies of the lowest tops. DFT tried 4 of the lowest paths, and a lower one may exist. Moves between sites and conformers are taken to be faster than the step. One calculator jumped between all these structures, which is the likely cause of any warning on its trajectory's energy.", "known_errors": ["Against 15 barriers of small molecules on Ru, Rh, Ir and NiAl, derived from measurements (three are those of functionals that match molecular beams, one of them RPBE), the mean absolute error was 0.41 eV (46% of the mean size) in rev-vdW-DF2, 0.50 (55%) in r²SCAN+rVV10, 0.35 (39%) in optB88-vdW and 0.16 (18%) in RPBE. On average rev-vdW-DF2 put the 7 from the gas 0.56 eV (77%) too low, the 5 splittings on the surface 0.29 eV (31%) too low and the 3 recombinations 0.28 eV (22%) too high. In rev-vdW-DF2, 29 differences between them of over 0.2 eV (0.87 on average) were 58% off, and 86% had the right sign. So rev-vdW-DF2 missed our pass mark (0.2 eV and 25%, with differences under 50% off and 85% right in sign). RPBE met it. Trends between faces are barely tested. No measured case had a halogen, a precursor or a large ligand, or was on Mo or a silicide.", "In all 26 whole reactions that were checked against tabulated enthalpies (of metal halides, carbonyls and RuO₄), all four methods put the way from the gaseous precursor to the film too far uphill, by a mean 1.6 to 1.9 eV a molecule (47% to 57% of the mean size). Their spread doesn't show this error, and how it's shared among the steps is unknown.", "A random 162 steps were searched again on PET-MAD alone, about three times as hard and from another seed. In rev-vdW-DF2 its top was over 0.1 eV lower (about 14% of a typical barrier) in 24, and that much higher in 11. Only 10 of the lower ones were converged saddles that lead to the products, and those were at most 0.5 eV lower.", "As a test of the program alone, VASP made r²SCAN+rVV10 single points on the same structures for 1099 steps of smaller fragments without spin. Its barriers differed from our DFT code's by a mean 0.004 eV (0.6% of their mean size), and by at most 0.03."], "outcome": "The top is a saddle that was converged on DFT's forces, with a negative curvature along its mode. DFT relaxations from its two sides gave the structures before and after it. Those could stop at 0.05 eV/Å, so either may be a shelf and no true minimum.", "top_above_the_reactants_eV": {"rev-vdW-DF2": 0.4, "r²SCAN+rVV10": 0.42, "optB88-vdW": 0.41, "RPBE": 0.2, "range": "0.22 eV, 62% of their mean size (0.02 eV without RPBE)"}, "reaction_energy_eV": {"rev-vdW-DF2": 0.2, "r²SCAN+rVV10": 0.15, "optB88-vdW": 0.25, "RPBE": -0.03, "range": "0.28 eV, 178% of their mean size (0.10 eV without RPBE)", "signs": "too near zero to tell"}, "rates": {"about": "By transition-state theory, at kT/h over the highest in free energy of the top and the two sides, with no tunnelling, diffusion or count of equivalent paths. Where two fragments meet, a constant is per site, and is to be multiplied by both coverages. The adsorbate's atoms vibrate harmonically on a rigid slab, with imaginary modes and those under 50 cm⁻¹ raised to that, which understates the entropy of what is loosely bound.", "°C": [200, 300, 400], "forward": {"rev-vdW-DF2_zero_point_change_to_the_top_eV": -0.03, "rev-vdW-DF2_prefactor_over_the_top_at_300_°C_per_s": "4.6e+13", "log10_rate_constant_per_s": {"rev-vdW-DF2": [9.7, 10.4, 10.9], "r²SCAN+rVV10": [9.5, 10.3, 10.8], "optB88-vdW": [9.6, 10.3, 10.9], "RPBE": [11.9, 12.2, 12.5], "range": [2.4, 1.9, 1.7], "range_without_RPBE": [0.2, 0.1, 0.1]}}, "backward": {"rev-vdW-DF2_zero_point_change_to_the_top_eV": -0.01, "rev-vdW-DF2_prefactor_over_the_top_at_300_°C_per_s": "2.7e+12", "log10_rate_constant_per_s": {"rev-vdW-DF2": [10.4, 10.8, 11.0], "r²SCAN+rVV10": [9.6, 10.1, 10.5], "optB88-vdW": [10.8, 11.1, 11.3], "RPBE": [10.1, 10.5, 10.8], "range": [1.2, 1.0, 0.8], "range_without_RPBE": [1.2, 1.0, 0.8]}}}, "in_rev-vdW-DF2": {"apart": {"Al(N(CH3)2)Br*": "Al to 2 Al and 1 Sc; N to 1 Sc", "Al(N(CH3)2)*": "Al to 3 Al", "Br*": "Br to 2 Al and 1 Sc"}, "along_the_path": {"before": {"eV_against_the_top_on_the_structures_mesh": -0.2, "parting_Al1–Br2_Å": 2.44, "bonded": "Al to 2 Al and 1 Sc; Br to 1 Sc"}, "top": {"eV_against_the_top_on_the_structures_mesh": 0.0, "parting_Al1–Br2_Å": 3.3, "bonded": "Al to 3 Al and 1 Sc; Br to 1 Sc"}, "after": {"eV_against_the_top_on_the_structures_mesh": -0.18, "parting_Al1–Br2_Å": 4.43, "bonded": "Al to 3 Al; Br to 2 Al and 1 Sc"}}, "at_the_top": {"bonds_to_the_slab_Å": {"Al1–Al(s)": [2.58, 2.62, 2.82], "Al1–Sc(s)": [3.39], "Br2–Sc(s)": [2.54]}, "own_bonds_Å": {"Al1–N7": 1.79, "C3–N7": 1.45, "N7–C8": 1.45}, "bader_charge_e": -0.6, "bader_charges_e": {"Al1": 0.8, "Br2": -0.65, "C3": 0.36, "N7": -1.42, "C8": 0.36}, "work_function_eV": {"clean": 4.43, "with_it": 4.49}, "d_band_centre_of_the_bonded_atoms_when_clean_eV": 1.95, "largest_move_of_a_slab_atom_Å": 0.32, "wavenumbers_cm-1": "46i 18 43 46 51 64 127 143 155 169 220 240 271 366 634 969 1052 1071 1114 1158 1254 1394 1410 1419 1423 1445 1464 2864 2870 2896 2906 2953 2995", "structure_Å": "Al1 0.00 0.00 1.84; Br2 2.72 -1.67 2.65; C3 -0.35 -0.64 4.62; H4 -0.06 -1.63 4.23; H5 -1.35 -0.73 5.09; H6 0.38 -0.38 5.42; N7 -0.35 0.35 3.56; C8 -0.74 1.67 4.02; H9 -1.77 1.67 4.44; H10 -0.06 2.03 4.81; H11 -0.71 2.40 3.19; Sc(s) 2.49 -1.54 0.12; Al(s) -0.42 -1.67 -0.13; Al(s) -1.86 0.96 -0.05; Al(s) 1.18 1.06 -0.19"}}, "run_times": ["a search for a fragment's poses with the learned potential PET-MAD (75 atoms): 678 s on 16 vCPUs (Intel Xeon).", "a search for a step's saddles with the learned potential PET-MAD (75 atoms): 516 s on 16 vCPUs (AMD EPYC).", "rev-vdW-DF2 search for a saddle and its ends in our DFT code, with the learned potential PET-MAD choosing the steps, 2 runs (75 atoms): 268 to 997 s each on 16 vCPUs (AMD EPYC, Intel Xeon).", "rev-vdW-DF2 relaxation of a slab in our DFT code (64 atoms): 17 s on 16 vCPUs (AMD EPYC).", "rev-vdW-DF2 single point on a slab in our DFT code, with a search for lower electronic states, 3 runs (64 to 75 atoms): 14 to 142 s each on 16 vCPUs (AMD EPYC).", "r²SCAN+rVV10 single point on a slab in our DFT code, with a search for lower electronic states, 2 runs (64 to 75 atoms): 59 to 85 s each on 16 vCPUs (AMD EPYC).", "optB88-vdW single point on a slab in our DFT code, with a search for lower electronic states, 2 runs (64 to 75 atoms): 23 to 51 s each on 16 vCPUs (AMD EPYC, Intel Xeon).", "RPBE single point on a slab in our DFT code, with a search for lower electronic states, 2 runs (64 to 75 atoms): 12 to 36 s each on 16 vCPUs (AMD EPYC, Intel Xeon).", "searches for saddles and their ends with a learned potential, and not DFT (75 atoms): 24 s on one shared H100.", "rev-vdW-DF2 force constants of an adsorbate by finite differences in our DFT code, 2 runs (75 atoms): 333 to 947 s each on 16 vCPUs (AMD EPYC, Intel Xeon)."]}